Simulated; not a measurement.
{"formula": "CuSCN", "space_group": "R3m", "property": "point defect", "of": {"defect": "interstitial H"}, "method": {"name": "r²SCAN supercell at one k-point, searched from several starting structures in PBEsol, corrected for its size, and set against HSE06's band edges", "program": "VASP 6.6.1, with our DFT code for the band edges and the permittivity, and pydefect 0.10.1 for the correction", "known_error": "Hydrogen's levels were 0.07 eV from measured ones on average in eight semiconductors, though in wide gaps it came out deep where a shallow state is also seen, and localised holes were up to 0.8 eV too deep; formation energies were 0.5 eV off for Schottky and Frenkel pairs, nearly all in halides, and a like calculation of neutral oxygen vacancies was 0.8 eV off."}, "notes": ["Charges from +1 to −1 were calculated, in a supercell of 48 atoms whose images lie 9.6 Å apart. There, at one mean-value k-point, away from Γ, VASP relaxed eleven defect structures with PBEsol, and then, with r²SCAN, the best at each charge that the defect held. A relaxation stops, often at its first step in the second functional, once it is predicted to gain under 4 meV more in the first or 8 meV in the second, and that gain is counted. One that runs out of steps may have up to 50 meV left. The size correction (after Kumagai and Oba) uses a static permittivity of 4.8 to 6.4 by axis.", "Only its likeliest places were calculated, so a lower one may have been missed. Only the nearest neighbours are listed, so longer bonds may be left out. HSE06 often makes so wide a gap too narrow, by a few tenths of an eV or, in the widest, by over 2 eV, so levels may lie further from one edge or both than is given, and one just inside the true gap may be missed. The edges' error also passes into the formation energies of charged states, and of those with a shallow or localised carrier.", "The remaining notes are on the crystal's structure and ground state.", "r²SCAN puts Cu's and Ag's filled d levels too high, so such a compound's gap is typically 0.6 to 1.1 eV too narrow, and can close."], "caution": "Some of these results are doubtful; see the notes after them.", "structure": {"cell": {"a": 3.788, "c": 16.377}, "sites": [["Cu", "3a", 0, 0, 0], ["C", "3a", 0, 0, 0.1862], ["N", "3a", 0, 0, 0.115], ["S", "3a", 0, 0, 0.2876]], "relaxed_in": "r²SCAN", "starting_structure": "a calculated one from the Materials Project"}, "values": {"host_band_gap_eV": 3.42, "stable_charges": [1, 0, -1], "transition_levels": [{"charges": "+1/0", "above_valence_band_eV": null, "below_conduction_band_eV": null}, {"charges": "0/-1", "above_valence_band_eV": 1.1, "below_conduction_band_eV": 2.32, "kind": "hole localised at the defect"}], "formation_energy_with_fermi_level_at_valence_band_top_eV": {"+1": 1.26, "0": 1.41, "-1": 2.52}, "formation_energy_with_fermi_level_in_mid_gap_eV": 0.8, "growth_for_these_energies": {"favours_the_defect": "most", "chemical_potentials_from_elements_at_0_K_eV": {"H": -0.71}, "in_equilibrium_with": ["H₂ gas at 1000 K and 1 bar"]}, "unpaired_electrons": {"+1": 0, "0": 1, "-1": 0}, "capture_of_a_carrier": {"charge_before": 0, "captures": "electron", "zero_phonon_line_eV": 2.32, "relaxation_energy_eV": 0.36, "mean_phonon_energy_meV": 89, "huang_rhys_factor": null, "classical_barrier_to_nonradiative_capture_eV": 2.69, "emission_peak_if_radiative_eV": 1.96, "emission_width_at_300_K_eV": 0.43}}, "ground_state": {"method": "r²SCAN", "program": "our DFT code", "energy_above_hull_meV_per_atom": 286, "magnetic_order": "none"}, "notes_on_the_results": {"notes": ["Aligned by the mean electrostatic potential, HSE06's valence-band top lies 0.64 eV below r²SCAN's, and its conduction-band bottom 0.37 eV above r²SCAN's, whose gap is 2.41 eV with the supercell's settings. Unless it is said below, a deep level stays put while those edges move, so its depth changes by that edge's shift.", "The level (+1/0) isn't settled, since if the localised hole comes out too deep, it comes out too near the valence band. The crossing (+1/−1) doesn't depend on that, and lies 0.63 eV above the valence-band top. At the level (0/−1) the hole is localised on and around one N (one with 1 C and 1 Cu neighbours). Its energy is taken from the orbital that it empties, in the distorted cell with that orbital filled, since r²SCAN would spread it out, and moves with the valence-band top from r²SCAN to HSE06.", "At a charge of +1, it has 1 N at 1.04 Å. At a charge of −1, it has 1 C at 1.10 Å. At a charge of 0 the defect has the localised hole. 42% of its orbital is on one N, with 30% on one Cu and 8% on one S nearby. The N's bond to C, of 1.23 Å, lengthens by 0.01 Å, and its bond to Cu, of 1.91 Å, shortens by 0.07 Å. The angle between those two bonds opens from 127° to 145°.", "At a charge of 0 the defect can capture an electron from the conduction-band bottom, which frees 2.32 eV. The atoms then move, by 2.0 amu^½ Å in mass-weighted distance, and give 0.36 eV to phonons, so the emission peaks at 1.96 eV. Of that relaxation, 0.08 eV is the correction for the cell's size, mostly for the ions' polarisation beyond it. The motion and its forces are only those within the cell. By the forces that set off that motion, the phonons' mean energy is 89 meV, and so the Huang–Rhys factor is 4.0. That makes the band 0.42 eV wide at half its height in the cold, and 0.43 eV at 300 K. The two states' parabolas cross 2.7 eV up, which is the classical barrier to capture without light. Any error in HSE06's gap passes into these energies. Stiff modes rule the phonons' mean energy, and far softer ones the atoms' motion, so that Huang–Rhys factor can't be trusted. The electron is taken from its band's edge, though by this method it first traps itself in this crystal, by 0.71 eV, which would lower the zero-phonon line by as much. In our tests in GaN, this method's emission peaks were 0.15 to 0.9 eV too low.", "These numbers aren't settled, and are only for information. Counted from the valence-band top, the runs put the level (+1/0) at 0.15 eV.", "H₂ is taken as no richer than at 1000 K and 1 bar, and all else is at 0 K. Steam and hydrogen's other gaseous compounds are counted only as solids at 0 K, so in a crystal that hydrogen reduces easily the true formation energy is higher. With the Fermi level less than 0.91 eV below the conduction-band bottom its energy is below zero, so it would form until it had pushed the Fermi level back."]}, "run_times": {"this_property": ["Our DFT code, r²SCAN single point (4 atoms, 196 k-points): 5 s on 4 vCPUs (Intel Xeon Platinum 8259CL).", "Our DFT code, HSE06 single point with band energies (4 atoms, 196 k-points, bands at 1 k-point): 9 s on 16 vCPUs (AMD EPYC).", "Our DFT code, r²SCAN single point with band energies (4 atoms, 320 k-points, bands at 4 k-points): 3 s on 4 vCPUs (Intel Xeon 6975P-C).", "Our DFT code, r²SCAN DFPT Γ-point phonons, permittivity and Born charges with their ground state (4 atoms, 196 k-points, further k-points of its own for the field's response): 38 s on 4 vCPUs (Intel Xeon Platinum 8259CL).", "pydefect, finite-size charge corrections, 18 runs: 2 to 3 s each on 4 vCPUs (Intel Xeon), summing to 46 s.", "Its runs, timed or not, include those on the perfect crystal, and any on an element, but not those behind its hull of competing phases."]}}